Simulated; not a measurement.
{"formula": "MgNiCo3O8", "space_group": "R-3m", "property": "a calculation that gave no result", "of": {"calculation": "the spins' linear response", "settings": {"transition": "Curie", "functional": "r2SCAN"}}, "method": {"name": "the spins' linear response, for the crystal as relaxed in r²SCAN+U (U = 2.4 eV on Ni and 2.3 eV on Co)", "program": "dft"}, "notes": ["The remaining notes are on the crystal's structure and ground state.", "In our tests on oxides, the gap in r²SCAN with a U missed measured ones by 0.5 eV on average, and was about as often too wide as too narrow.", "r²SCAN+U can choose the wrong magnetic order, or give one to a crystal that really has none."], "caution": "The crystal's structure or ground state is in some doubt; see the notes after the results.", "structure": {"cell": {"a": 5.692, "c": 14.594}, "sites": [["Mg", "3a", 0, 0, 0], ["Ni", "3b", 0, 0, 0.5], ["Co", "9d", 0.5, 0, 0.5], ["O", "6c", 0, 0, 0.2326], ["O", "18h", 0.1538, 0.8462, 0.0988]], "relaxed_in": "r²SCAN+U (U = 2.4 eV on Ni and 2.3 eV on Co)", "starting_structure": "a calculated one from the Materials Project"}, "ground_state": {"method": "r²SCAN+U", "program": "dft", "energy_above_hull_meV_per_atom": 107, "magnetic_order": "ferrimagnetic", "kind_of_order_is_decided_in_this_method": false}, "notes_on_the_results": {"notes": ["The calculation in r²SCAN gave no ordering temperature. The response leaves out the U with which the crystal was relaxed. In this calculation its electrons settled in a metallic state, which is probably not their lowest, so there are no values.", "The remaining notes are on the crystal's structure and ground state.", "Another structure of this formula, one from the Materials Project in space group R3m, lies 28 meV per atom below the crystal.", "The magnetic order is undecided, since the lowest states are too close to rank with confidence."]}, "run_times": {"this_calculation": ["r²SCAN single point (13 atoms, 5×5×5 k-mesh, spin-polarised, light settings): 26 s on 4 vCPUs (AMD EPYC)."]}}